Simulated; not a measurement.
{"formula": "La3AsNS", "space_group": "P2_1/m", "property": "plasma frequency and Fermi velocity", "method": {"name": "r²SCAN+rVV10", "program": "The DFT code and BoltzTraP2 26.3.1", "known_error": "In our tests on 28 metals, its plasma frequencies missed the measured ones by 13% in the median and were mostly too high, most of all in the magnets Fe and FeSn, at 1.7 and 2.6 times the measured."}, "notes": ["BoltzTraP2 interpolated the bands from 174 irreducible k-points. The sums over the Fermi surface are at 300 K, without spin–orbit coupling. The plasma frequency is Drude's, unscreened. All electrons are taken to have one mean free path λ, which isn't calculated. Correlations that make electrons heavier are left out."], "structure": {"cell": {"a": 8.645, "b": 4.15, "c": 9.322, "beta": 101.08}, "sites": [["La", "2e", 0.0849, 0.25, 0.3247], ["La", "2e", 0.3239, 0.25, 0.9857], ["La", "2e", 0.597, 0.25, 0.3465], ["As", "2e", 0.676, 0.25, 0.7054], ["N", "2e", 0.5927, 0.25, 0.105], ["S", "2e", 0.1503, 0.25, 0.643]], "relaxed_in": "r²SCAN+rVV10", "starting_structure": "a calculated one from the Alexandria database"}, "values": {"plasma_frequency_eV": 2.18, "rms_fermi_velocity_1e5_m_per_s": 3.7, "resistivity_times_mean_free_path_1e-16_ohm_m2": 42.6, "lowest_plasma_frequency_eV": 1.78, "highest_plasma_frequency_eV": 2.41, "resistivity_times_mean_free_path_along_best_axis_1e-16_ohm_m2": 37.0, "resistivity_times_mean_free_path_along_worst_axis_1e-16_ohm_m2": 51.1}, "ground_state": {"method": "r²SCAN+rVV10", "program": "dft", "energy_above_hull_meV_per_atom": 126, "magnetic_order": "none"}, "notes_on_the_results": {"notes": ["The plasma frequency is 2.41 eV along b, 2.31 at 3° from the normal to the bc plane and 1.78 at 3° from c, with a root mean square of 2.18. On their own k-mesh, these sums have 0.37 states per eV and atom at the Fermi level.", "The resistivity times λ is 37.0 × 10⁻¹⁶ Ω m² along b, 42.0 at 20° from the normal to the bc plane and 51.1 at 17° from [10−1], with a harmonic mean of 42.6."]}, "run_times": {"this_property": ["r²SCAN+rVV10 single point with band energies, 3 runs (12 atoms, 150 k-points): from 15 s (bands at 72 k-points) to 30 s (bands at 320 k-points) on 16 vCPUs (AMD EPYC), summing to 60 s.", "BoltzTraP2, band interpolation and Boltzmann transport, 2 runs (12 atoms, 3 bands): 3 s (72 irreducible k-points) and 3 s (174 irreducible k-points) on 4 vCPUs (AMD EPYC).", "Together these used 16 vCPU-minutes."]}}